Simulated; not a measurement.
{"formula": "Y3Zr4", "space_group": "P6_3/m", "property": "orbital make-up of the electronic states", "method": {"name": "r²SCAN, with Löwdin's projections of the states", "program": "our DFT code", "known_error": "In our tests on 61 crystals, our DFT code and VASP agreed within 0.05 eV on a centre and 1 point on a share nine times in ten, but another choice of orbitals often changes a share by 10 to 60% of itself, and typically moves a centre by 0.1 eV, or by 0.3 for an early metal's d and 0.7 for a metal's p."}, "notes": ["Our DFT code projects the states on free atoms' orbitals, made orthogonal by Löwdin's method, and our own script averages over energy, so counts and shares are approximate.", "A shell's centre is the mean energy of the middle 80% of its filled states, over all its element's atoms, and its marks are the means around their 10% and 90% points. Its count includes its share of the bonds, so a formally empty shell has one too.", "Energies are from the Fermi level, and states are counted down to −17 eV. A shell may have gaps between its marks, so its centre is a mean and needn't be a level. Weight in a distant band can pull a mark far out, and the centre too.", "Densities of states are of both spins, and are converged to about 5%, except beside narrow peaks and in dips. Those at the Fermi level are averaged over about 0.1 eV, so beside a steep edge they take in its tail.", "The rest of the states lies in shells that aren't named, such as most elements' outer s, or in no orbital, as between the atoms. Most metals' empty p shells aren't projected on, so their neighbours' counts and shares take in part of that weight.", "The d shell of Y is wide enough to take in part of the neighbours' states, so its weight in the filled states and at the Fermi level can be too high."], "structure": {"cell": {"a": 9.041, "c": 5.34}, "sites": [["Y", "6h", 0.4622, 0.0937, 0.25], ["Zr", "2c", "1/3", "2/3", 0.25], ["Zr", "6h", 0.0493, 0.8251, 0.25]], "relaxed_in": "r²SCAN", "starting_structure": "a calculated one from the Open Quantum Materials Database"}, "values": {"filled_shells": {"Y 4d": {"electrons_per_atom": 2.1, "centre_eV": -1.11, "lower_mark_eV": -2.3, "upper_mark_eV": -0.2}, "Zr 4d": {"electrons_per_atom": 3.0, "centre_eV": -1.06, "lower_mark_eV": -2.2, "upper_mark_eV": -0.2}}, "states_at_the_fermi_level_per_eV_per_atom": 1.22, "mean_states_per_eV_per_atom_in_ranges_from_the_fermi_level": {"−1.5 to 0 eV": 1.35, "−0.3 to 0 eV": 1.43, "0 to 0.3 eV": 0.88, "0 to 1.5 eV": 1.28}, "shares_at_the_fermi_level_percent": {"Zr 4d": 53, "Y 4d": 35, "the rest": 11}, "states_at_the_fermi_level_per_eV_per_atom_of_its_element": {"Y 4d": 1.01, "Zr 4d": 1.14}}, "ground_state": {"method": "r²SCAN", "program": "our DFT code", "energy_above_hull_meV_per_atom": 102, "magnetic_order": "none"}, "notes_on_the_results": {"notes": ["Within 1.5 eV of the Fermi level the density of states, per eV and atom and averaged over about 0.1 eV, is highest (1.94) at +1.20 eV. Within 1.5 eV of the Fermi level it is lowest (0.63) at +0.35 eV."]}, "run_times": {"this_property": ["Our DFT code, r²SCAN single point with density of states (14 atoms, 175 k-points, 972-point k-mesh for the density of states): 39 s on 16 vCPUs (Intel Xeon)."]}}